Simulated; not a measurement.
{"formula": "Sc4CoNi2Zn", "space_group": "R-3m", "property": "orbital make-up of the electronic states", "method": {"name": "r²SCAN, with Löwdin's projections of the states", "program": "our DFT code", "known_error": "In our tests on 61 crystals, our DFT code and VASP agreed within 0.05 eV on a centre and 1 point on a share nine times in ten, but another choice of orbitals often changes a share by 10 to 60% of itself, and typically moves a centre by 0.1 eV, or by 0.3 for an early metal's d and 0.7 for a metal's p."}, "notes": ["Our DFT code projects the states on free atoms' orbitals, made orthogonal by Löwdin's method, and our own script averages over energy, so counts and shares are approximate.", "A shell's centre is the mean energy of the middle 80% of its filled states, over all its element's atoms, and its marks are the means around their 10% and 90% points. Its count includes its share of the bonds, so a formally empty shell has one too.", "In our tests against measurement (in arXiv:1505.05245 and arXiv:2007.11150), r²SCAN put the d states of Zn and Cd 1.6 to 3.2 eV too high.", "Energies are from the Fermi level, and states are counted down to −12 eV, or −17 for Sc 3d and Zn 3d. A shell may have gaps between its marks, so its centre is a mean and needn't be a level. Weight in a distant band can pull a mark far out, and the centre too.", "Densities of states are of both spins, and are converged to about 5%, except beside narrow peaks and in dips. Those at the Fermi level are averaged over about 0.1 eV, so beside a steep edge they take in its tail.", "The rest of the states lies in shells that aren't named, such as most elements' outer s, or in no orbital, as between the atoms. Most metals' empty p shells aren't projected on, so their neighbours' counts and shares take in part of that weight.", "The d shell of Sc is wide enough to take in part of the neighbours' states, so its weight in the filled states and at the Fermi level can be too high.", "The remaining notes are on the crystal's structure and ground state.", "r²SCAN puts the magnetic metals Cr, Fe and Co too low in energy beside many of their compounds, so one that has been made can seem unstable, most of all where that element is among its competing phases.", "r²SCAN can give a metal moments that are too large, or that the real one lacks, and can choose the wrong order."], "values": {"filled_shells": {"Sc 3d": {"electrons_per_atom": 2.0, "centre_eV": -1.97, "lower_mark_eV": -3.9, "upper_mark_eV": -0.5}, "Co 3d": {"electrons_per_atom": 7.9, "centre_eV": -2.1, "lower_mark_eV": -3.3, "upper_mark_eV": -1.2}, "Ni 3d": {"electrons_per_atom": 8.8, "centre_eV": -2.26, "lower_mark_eV": -2.9, "upper_mark_eV": -1.5}, "Zn 3d": {"electrons_per_atom": 9.9, "centre_eV": -7.48, "lower_mark_eV": -7.5, "upper_mark_eV": -7.4}}, "states_at_the_fermi_level_per_eV_per_atom": 0.55, "mean_states_per_eV_per_atom_in_ranges_from_the_fermi_level": {"−1.5 to 0 eV": 0.78, "−0.3 to 0 eV": 0.47, "0 to 0.3 eV": 0.67, "0 to 1.5 eV": 0.8}, "shares_at_the_fermi_level_percent": {"Sc 3d": 46, "Ni 3d": 19, "Co 3d": 7, "the rest": 27}, "states_at_the_fermi_level_per_eV_per_atom_of_its_element": {"Sc 3d": 0.51, "Co 3d": 0.32, "Ni 3d": 0.42, "Zn 3d": 0.013}}, "structure": {"cell": {"a": 4.519, "c": 22.206}, "sites": [["Sc", "6c", 0, 0, 0.121], ["Sc", "6c", 0, 0, 0.3718], ["Co", "3a", 0, 0, 0], ["Ni", "6c", 0, 0, 0.2503], ["Zn", "3b", 0, 0, 0.5]], "relaxed_in": "r²SCAN", "starting_structure": "a calculated one from the Alexandria database"}, "ground_state": {"method": "r²SCAN", "program": "our DFT code", "energy_above_hull_meV_per_atom": 25, "magnetic_order": "antiferromagnetic"}, "notes_on_the_results": {"notes": ["Within 1.5 eV of the Fermi level the density of states, per eV and atom and averaged over about 0.1 eV, is highest (1.70) at −1.40 eV. It stays above half of that from −1.58 to −1.02 eV, which reaches beyond those 1.5 eV. Within 1.5 eV of the Fermi level it is lowest (0.31) at +1.35 eV."]}, "run_times": {"this_property": ["Our DFT code, r²SCAN single point with density of states (16 atoms, 9×9×9 k-mesh, 17×17×17 k-mesh for the density of states, spin-polarised): 5.1 min on 16 vCPUs (AMD EPYC)."]}}